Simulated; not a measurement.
{"formula": "Ra3Sb2S8", "space_group": "P-3m1", "property": "refractive index and optical absorption", "method": {"name": "r²SCAN+rVV10 by independent particles, moved to HSE06's gap, without excitons, local fields, phonons or spin–orbit coupling", "program": "dft", "known_error": "In our tests on 54 crystals with direct gaps over 1.2 eV, it missed the refractive index measured below the gap by 3% on average, while Abbe numbers were about a quarter too high, and absorption near the edge was often only half the measured."}, "notes": ["If p, d or f levels of Sb form a band edge, spin–orbit coupling mixes them, which can brighten a weak or forbidden transition, though not one that parity forbids, and can shrink the spread between polarisations.", "The onsets share the error of HSE06's gap. In our tests on 150 semiconductors to which it gave 1 to 4 eV, HSE06 missed the measured gap by 0.3 eV on average, and was up to about 1 eV too narrow in ionic ones.", "The remaining notes are on the crystal's structure and ground state.", "Nearly all the compounds of Ra from which the hull is built are copies of like elements' compounds, so a missing competing phase is likelier than usual.", "The gap in r²SCAN+rVV10 is typically 20 to 30% too narrow, by our tests."], "values": {"refractive_index_at_long_wavelengths": 2.26, "electronic_permittivity": 5.11, "refractive_index_at_589_nm": 2.38, "refractive_index_at_589_nm_by_polarisation": {"across c": 2.37, "along c": 2.4}, "birefringence_at_long_wavelengths": 0.051, "birefringence_at_589_nm": 0.026, "abbe_number": null, "onset_of_direct_absorption_at_1_per_μm_eV": 2.7, "onset_above_band_gap_eV": 0.23, "onset_of_direct_absorption_at_10_per_μm_eV": 3.9, "direct_absorption_at_589_nm_per_μm": 0, "efficiency_of_an_ideal_solar_cell_0.5_μm_thick_by_direct_absorption_percent": 8.0}, "structure": {"cell": {"a": 6.97, "c": 9.173}, "sites": [["Ra", "1a", 0, 0, 0], ["Ra", "2d", "1/3", "2/3", 0.3807], ["Sb", "2d", "1/3", "2/3", 0.7925], ["S", "2d", "1/3", "2/3", 0.0437], ["S", "6i", 0.1581, 0.8419, 0.6871]], "relaxed_in": "r²SCAN+rVV10", "starting_structure": "a guess, made by putting other elements into another crystal's structure, with its cell estimated from like compounds, by learned potentials and a fit to DFT's volumes"}, "ground_state": {"method": "r²SCAN+rVV10", "program": "dft", "energy_above_hull_meV_per_atom": 30, "magnetic_order": "none"}, "notes_on_the_results": {"notes": ["Every transition is moved up by 0.69 eV, which makes the least direct gap 2.48 eV, as in HSE06. That is also its band gap, to within 0.02 eV.", "The transition across r²SCAN+rVV10's least direct gap, at A, is forbidden or nearly so: its Kane energy 2|p|²/m is under 0.01 eV. The first transition at that point whose mean Kane energy is 1 eV or more lies 0.25 eV higher.", "Some polarisation reaches 1 per μm at 2.69 eV, and at 3.46 eV all of them do, a spread of 0.77 eV. By axis, it is first reached at 2.69 eV across c and 3.46 eV along c.", "Up to 9 eV, the mean ε₂, smoothed by 0.1 eV, has a peak of 10 at 6.8 eV.", "The mean index rises by 0.1277 from 656 to 486 nm, for an Abbe number of 10.8, which doesn't count, since the crystal absorbs at or near those wavelengths.", "Sunlight (AM1.5G) offers 6.6 mA/cm² above the band gap of 2.47 eV, of which a film 500 nm thick on a mirror, with no reflection at its front, absorbs 4.0. With only the radiative loss of a perfect absorber with that gap, a film's efficiency would be 8.0%."]}, "run_times": {"this_property": ["HSE06 single point with band energies (13 atoms, 36 k-points, bands at 2 k-points): 32 s on 32 vCPUs (Intel Xeon).", "r²SCAN+rVV10 single point with independent-particle optics, 2 runs (13 atoms, 48 k-points): 48 s (1 k-point for the optics, 40 empty bands) and 13 min (83 empty bands, k·p interpolation between the k-points) on 4 vCPUs (Intel Xeon).", "Together these used 71 vCPU-minutes."]}}